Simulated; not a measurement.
{"material": "amorphous La₄₉Hf₂₃Zr₁₆Sc₁₂ oxide", "nominal_atomic_percent": {"Hf": 8.53, "La": 18.18, "O": 62.89, "Sc": 4.45, "Zr": 5.94}, "how_its_cells_were_made": "The learned potential PET-MAD-S 1.6 cooled 6 melts of about 100 atoms (starting temperature 3800 to 4500 K) at 83 to 99 K/ps, with its pressure corrected to DFT's, to 45% of their starting temperature, and then to 300 K in a few ps. VASP, in r²SCAN+rVV10 without spin, then relaxed each glass's atoms and volume at 0 K. Springs kept the hot anions from pairing. So fast a quench leaves more disorder than a real glass has, and the composition may really crystallise or unmix.", "cell": "Number 1 of 6. One cell's values scatter about the glass's.", "atoms_in_the_cell": {"Hf": 9, "La": 18, "O": 63, "Sc": 4, "Zr": 6}, "structure": {"method": "A learned potential's quench, last relaxed in r²SCAN+rVV10 by our DFT code.", "cubic_cell_side_angstrom": 11.331, "positions_angstrom": {"Hf": [[4.11, 5.27, 0.36], [4.56, 8.86, 11.25], [7.98, 1.26, 1.77], [4.2, 7.61, 3.71], [1.33, 7.13, 11.13], [0.18, 0.75, 3.26], [9.84, 5.17, 0.63], [3.8, 4.64, 5.5], [7.77, 10.28, 10.87]], "La": [[9.14, 5.24, 6.64], [3.34, 2.66, 8.48], [9.66, 3.51, 3.65], [7.87, 1.79, 8.81], [3.66, 7.52, 7.73], [6.61, 2.55, 5.58], [7.02, 8.1, 6.35], [7.7, 7.04, 9.96], [9.97, 8.85, 1.95], [5.97, 10.44, 3.47], [2.5, 10.05, 2.22], [0.38, 4.08, 9.29], [4.76, 1.23, 0.17], [0.5, 9.19, 5.31], [6.81, 5.71, 2.73], [3.41, 11.26, 5.89], [10.7, 0.93, 11.08], [10.29, 9.21, 8.76]], "O": [[9.11, 11.13, 9.58], [7.52, 3.91, 7.61], [3.26, 10.42, 11.22], [1.61, 11.0, 4.33], [3.98, 9.62, 4.27], [6.25, 7.71, 3.94], [11.04, 6.13, 10.49], [10.07, 1.71, 2.19], [5.01, 1.08, 4.52], [7.93, 1.26, 3.86], [2.33, 4.62, 7.05], [3.65, 0.29, 8.38], [8.88, 6.73, 1.48], [2.9, 2.59, 5.17], [0.0, 4.88, 2.14], [2.13, 4.9, 4.32], [6.57, 11.14, 1.27], [0.47, 10.96, 1.57], [4.26, 9.12, 9.22], [10.9, 3.96, 7.2], [11.15, 1.99, 4.94], [1.27, 8.46, 9.67], [6.52, 8.64, 11.19], [9.2, 8.71, 10.75], [7.89, 4.65, 4.67], [2.14, 9.37, 7.14], [4.4, 6.13, 2.32], [11.0, 5.01, 4.87], [6.13, 5.42, 0.26], [6.3, 2.46, 1.54], [7.29, 9.34, 8.54], [1.64, 2.2, 2.67], [1.38, 2.03, 7.29], [8.58, 4.82, 10.38], [4.28, 6.58, 5.57], [4.48, 8.81, 1.93], [4.0, 4.78, 9.65], [3.66, 3.46, 1.36], [5.07, 9.26, 6.73], [5.05, 3.86, 4.09], [9.1, 7.31, 7.68], [6.23, 0.05, 10.03], [0.76, 7.81, 1.52], [8.99, 1.49, 6.65], [1.99, 5.23, 0.26], [9.01, 10.84, 1.08], [8.46, 4.07, 1.73], [2.11, 7.73, 3.9], [1.99, 2.48, 10.59], [8.37, 1.91, 11.22], [7.59, 9.98, 5.18], [10.43, 10.55, 6.68], [6.15, 0.85, 7.25], [3.47, 7.21, 11.09], [5.97, 2.96, 9.89], [6.02, 6.58, 8.21], [10.99, 3.42, 0.08], [3.92, 0.62, 2.23], [0.51, 11.18, 9.01], [10.68, 7.61, 4.02], [4.9, 3.77, 6.99], [10.28, 10.54, 3.88], [10.34, 2.18, 9.05]], "Sc": [[5.83, 4.61, 8.56], [7.18, 3.64, 0.08], [2.31, 10.24, 9.16], [8.98, 11.31, 5.26]], "Zr": [[1.51, 3.42, 1.04], [10.93, 1.12, 7.48], [0.73, 6.25, 3.5], [1.02, 3.59, 5.74], [3.8, 2.35, 3.3], [5.64, 10.51, 8.26]]}}, "density": {"method": "The volume that VASP's r²SCAN+rVV10 gave after the learned potential's quench.", "known_error": "It was 4% from the measured density (root mean square) in 45 oxide glasses and dense films.", "g_per_cm3": 6.67}, "thermal_conductivity": {"method": "Calculated by the harmonic theory of Allen and Feldman, in r²SCAN+rVV10 without spin, by our plane-wave PAW DFT code. That relaxed the cell's atoms again at its volume, to 0.003 eV/Å, and found its force constants by perturbation theory, at 500 eV and Γ. They were interpolated to 4×4×4 wavevectors, with the long-ranged forces of the Born charges. A mode's diffusivity sums its couplings to the others by the heat flux, and we gave that sum's delta function a Gaussian's standard deviation of 0.97 meV, which is four spacings of the lower half of the modes. The modes have Bose–Einstein statistics, and the structure is frozen at every temperature. Anharmonicity, the long free paths of sound waves, any electrons' heat and a film's interfaces are left out.", "known_error": "It usually reads low, and it failed its check on films. For about 55 bulk oxide glasses at room temperature, it gave a median 0.8 of the measured value, and 0.65 to 1.1 for eight in ten. About a quarter of those were measured as diffusivities, which we multiplied by our own heat capacities. For 19 oxide and nitride films the median was 0.8 too, but that range was 0.5 to 1.6, and it predicted the changes between one laboratory's films no better than assuming none. In–Zn and In–Ga–Zn oxides read 0.45 to 0.75, and no oxide of Hf or Zr could be checked. Other temperatures are nearly unchecked, and the cold values can be much lower still, as Si₃N₄'s was at 100 K.", "at_300_k_w_per_m_k": 0.755, "along_x_y_and_z_at_300_k_w_per_m_k": [0.749, 0.743, 0.772], "by_temperature_w_per_m_k": {"100 K": 0.391, "150 K": 0.534, "200 K": 0.637, "250 K": 0.707, "300 K": 0.755, "400 K": 0.812, "500 K": 0.843, "600 K": 0.86}}, "dielectric_response": {"method": "Perturbation theory in r²SCAN+rVV10 by our DFT code, on a shifted 2×2×2 mesh, with the ions' part from the harmonic modes at Γ. One soft mode can dominate that part in a cell.", "known_error": "These weren't themselves checked against measurements. In 356 oxide cells both constants were a median 2% above those of a method in VASP, whose static constant erred by about 25% against measured oxides. That one was 1.6 to 1.8 times too high for five of nine films with much La or Zr, and only 0.4 to 0.6 of the four highest measured constants, those of Nb₂O₅, SrTa₂O₆, LaLuO₃ and a bismuth borate.", "electronic_dielectric_constant": 4.35, "static_dielectric_constant": 23.8, "mean_born_charges_e": {"Hf": 4.86, "La": 4.16, "O": -2.58, "Sc": 3.74, "Zr": 4.87}}, "run_times": ["r²SCAN+rVV10 relaxation, perturbation theory with a field and Allen–Feldman sums in our DFT code (100 atoms): 745 s on 16 vCPUs (AMD EPYC)."]}